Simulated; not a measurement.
{"material": "TiN(001) on Ga₂O₃(100) (β-gallia structure)", "family": "metal films on ceramics with which they would react", "design": {"metal": "TiN(001)", "substrate": "Ga2O3(100)"}, "interface": "TiN(001) on Ga₂O₃(100) (β-gallia structure)", "metal_structure": "rock salt", "model": "A clean film on a clean face, at 0 K. It is strained to a common cell with at least six of its atoms to a layer, and never to a smaller one or a multiple of that, even where the two lattices match, so it usually meets the face at many different sites. The work of adhesion is the work to part them, or twice the metal's surface energy if that is less. The contact angle follows from it by the Young–Dupré equation.", "method": "r²SCAN+rVV10 with PAW at 450 eV, in the DFT code. The learned potential PET-MAD searched for the face's reconstruction and the film's placing, and DFT relaxed the lowest that it found, with the ceramic's lower half held and the film's outer layers rigid. There is no dipole correction. Each material's crystal and surface energy, and an insulator's band edges, were calculated once beforehand, and aren't among this design's timed runs.", "check_against_measurements": {"summary": "This method failed its check. On 45 pairs that would react, changes in the work of adhesion were 1.3 J/m² from those of liquid drops, mostly read at second hand, where 0.45 was allowed and predicting none gives 0.94. Under half of the large changes had the right sign. The drops' works were divided by 0.78, for temperature. A real drop lies on the products of its reaction, while this film lies on the unreacted crystal. The angle was not scored, and the height and any barrier are unchecked.", "properties": {}}, "warnings": ["A barrier below about 1 eV may be no barrier at all, since r²SCAN's Fermi level stops near its own conduction edge, which lies up to 0.8 eV below HSE06's.", "The film is perfectly ordered, and none of its elements is let gather at a face. Its contact angle is only formal."], "caution": "Some of these results are doubtful; see the notes after them.", "work_of_adhesion_J_per_m2": 0.73, "work_to_part_J_per_m2": 0.73, "work_to_part_before_sides_relax_J_per_m2": 0.9, "work_to_part_by_PET_MAD_J_per_m2": 0.46, "given_back_as_sides_relax_J_per_m2": {"film": 0.11, "ceramic": 0.06}, "contact_angle_degrees": 126, "metal_surface_energy_J_per_m2": 1.78, "ceramic_surface_energy_mean_of_both_faces_J_per_m2": 0.88, "first_layer_above_highest_ceramic_atom_angstrom": 2.49, "first_layer_to_nearest_ceramic_atom": {"N–O": {"least_angstrom": 2.84, "mean_angstrom": 2.95, "film_atoms": 10, "film_atoms_near_the_least": 9, "near_means_within_angstrom": 0.35}, "N–Ga": {"least_angstrom": 2.77, "mean_angstrom": 3.34, "film_atoms": 10, "film_atoms_near_the_least": 1, "near_means_within_angstrom": 0.35}, "Ti–O": {"least_angstrom": 2.44, "mean_angstrom": 2.94, "film_atoms": 10, "film_atoms_near_the_least": 2, "near_means_within_angstrom": 0.35}, "Ti–Ga": {"least_angstrom": 3.15, "mean_angstrom": 3.44, "film_atoms": 10, "film_atoms_near_the_least": 4, "near_means_within_angstrom": 0.35}}, "in_the_top_angstrom_of_a_cell_of_the_bare_face": "2 O and 2 Ga", "area_angstrom2": 87.8, "film_principal_strains": [0.0149, -0.0303], "angle_as_laid_between_film_shortest_in_plane_bond_and_face_shortest_repeat_degrees": 7.8, "k_mesh": [4, 2, 1], "electron_barrier_with_HSE06_edges_eV": -0.01, "ceramic_HSE06_gap_on_its_mesh_eV": 4.26, "barrier_range_over_the_middle_atoms_eV": 0.61, "barrier_definition": "The bulk's HSE06 conduction edge, lined up on the electrostatic potential at the slab's middle atoms, less the slab's r²SCAN+rVV10 Fermi level. The range is the span of those atoms' line-ups. That span is between single sites of a thin, relaxed slab, and isn't the mean's error. In 173 test designs the innermost atoms alone moved the mean by at most about 0.25 eV.", "bulk_HSE06_and_r2SCAN_edges_seconds_on_16_CPUs": 66, "crystals": ["Ga₂O₃ is indexed in C2/m, with a = 12.210 Å, b = 3.032 Å, c = 5.794 Å, β = 103.8°, as DFT relaxed it."], "structure_relaxed_by_PET_MAD": {"cell_angstrom": [[3.032, 5.794, 0.0], [-12.129, 5.794, 0.0], [0.0, 0.0, 30.255]], "elements": ["O", "O", "O", "O", "O", "O", "O", "O", "O", "O", "Ga", "Ga", "Ga", "Ga", "Ga", "Ga", "Ga", "Ga", "Ga", "Ga", "O", "O", "O", "O", "O", "O", "O", "O", "O", "O", "Ga", "Ga", "Ga", "Ga", "Ga", "Ga", "Ga", "Ga", "Ga", "Ga", "O", "O", "O", "O", "O", "O", "O", "O", "O", "O", "O", "O", "O", "O", "O", "O", "O", "O", "O", "O", "Ga", "Ga", "Ga", "Ga", "Ga", "Ga", "Ga", "Ga", "Ga", "Ga", "O", "O", "O", "O", "O", "O", "O", "O", "O", "O", "Ga", "Ga", "Ga", "Ga", "Ga", "Ga", "Ga", "Ga", "Ga", "Ga", "O", "O", "O", "O", "O", "O", "O", "O", "O", "O", "Ti", "Ti", "Ti", "Ti", "Ti", "Ti", "Ti", "Ti", "Ti", "Ti", "N", "N", "N", "N", "N", "N", "N", "N", "N", "N", "Ti", "Ti", "Ti", "Ti", "Ti", "Ti", "Ti", "Ti", "Ti", "Ti", "N", "N", "N", "N", "N", "N", "N", "N", "N", "N", "Ti", "Ti", "Ti", "Ti", "Ti", "Ti", "Ti", "Ti", "Ti", "Ti", "N", "N", "N", "N", "N", "N", "N", "N", "N", "N", "Ti", "Ti", "Ti", "Ti", "Ti", "Ti", "Ti", "Ti", "Ti", "Ti", "N", "N", "N", "N", "N", "N", "N", "N", "N", "N"], "positions_angstrom": [[-9.098, 11.416, 5.5], [-9.098, 5.622, 5.5], [-6.066, 5.622, 5.5], [-0.001, 5.622, 5.5], [-3.034, 5.622, 5.5], [-9.095, 8.907, 5.521], [-6.063, 8.907, 5.521], [-6.063, 3.113, 5.521], [0.002, 3.113, 5.521], [-3.031, 3.113, 5.521], [-7.582, 10.165, 5.765], [-7.582, 4.37, 5.765], [-4.549, 4.37, 5.765], [1.515, 4.37, 5.765], [-1.517, 4.37, 5.765], [-9.096, 7.26, 6.404], [-6.063, 7.26, 6.404], [-3.031, 7.26, 6.404], [0.001, 1.465, 6.404], [-3.031, 1.465, 6.404], [-7.58, 7.25, 7.475], [-4.548, 7.25, 7.475], [-1.515, 7.25, 7.475], [-10.612, 7.25, 7.475], [-1.515, 1.456, 7.475], [-7.58, 10.197, 7.658], [-7.58, 4.403, 7.658], [-4.548, 4.403, 7.658], [1.517, 4.403, 7.658], [-1.515, 4.403, 7.658], [-9.096, 10.16, 8.669], [-9.096, 4.366, 8.669], [-6.064, 4.366, 8.669], [0.001, 4.366, 8.669], [-3.032, 4.366, 8.669], [-7.581, 7.35, 9.451], [-4.548, 7.35, 9.451], [-1.516, 7.35, 9.451], [-10.613, 7.35, 9.451], [-1.516, 1.556, 9.451], [-9.097, 8.558, 9.529], [-6.064, 8.558, 9.529], [-3.032, 8.558, 9.529], [0.0, 2.764, 9.529], [-3.032, 2.764, 9.529], [-9.097, 5.952, 9.618], [-6.064, 5.952, 9.618], [-3.032, 5.952, 9.618], [0.0, 0.158, 9.618], [0.0, 5.952, 9.618], [-7.587, 7.123, 11.48], [-4.544, 7.124, 11.481], [-1.512, 7.122, 11.476], [-10.611, 7.129, 11.486], [-1.516, 1.327, 11.492], [-7.585, 10.348, 11.544], [-7.583, 4.553, 11.568], [-4.536, 4.555, 11.576], [1.514, 4.562, 11.592], [-1.516, 4.548, 11.572], [-9.094, 11.552, 11.628], [-9.105, 5.753, 11.62], [-6.063, 5.75, 11.604], [-0.005, 5.755, 11.631], [-3.022, 5.757, 11.626], [-7.584, 8.734, 12.364], [-4.548, 8.728, 12.381], [-4.542, 2.931, 12.377], [1.515, 2.936, 12.397], [-1.512, 2.933, 12.396], [-9.085, 8.716, 13.436], [-6.074, 8.726, 13.423], [-3.024, 8.668, 13.425], [0.0, 2.902, 13.443], [-3.036, 2.88, 13.441], [-9.121, 5.832, 13.628], [-6.064, 5.859, 13.574], [-3.002, 5.864, 13.64], [0.027, 0.035, 13.641], [-0.028, 5.858, 13.653], [-7.572, 5.837, 14.609], [-4.556, 5.828, 14.612], [-1.52, 5.816, 14.728], [-10.606, 5.85, 14.709], [1.519, 5.832, 14.644], [-9.082, 8.739, 15.309], [-6.058, 8.739, 15.296], [-6.074, 2.912, 15.299], [0.004, 2.932, 15.333], [-3.041, 2.91, 15.314], [-7.569, 10.029, 15.739], [-7.551, 4.202, 15.542], [-4.556, 4.188, 15.514], [1.495, 4.206, 15.574], [-1.534, 4.164, 15.624], [-7.578, 7.462, 15.549], [-4.575, 7.452, 15.57], [-1.519, 7.431, 15.772], [-10.597, 7.493, 15.62], [-1.483, 1.654, 15.594], [3.368, 10.827, 18.504], [0.94, 9.107, 18.503], [-1.5, 7.352, 18.394], [-0.901, 11.403, 18.517], [-3.336, 9.684, 18.516], [-2.698, 13.707, 18.521], [-5.14, 11.992, 18.514], [-7.569, 10.237, 18.407], [-6.978, 14.288, 18.51], [2.726, 6.768, 18.496], [3.047, 8.798, 18.316], [0.618, 7.062, 18.367], [1.226, 11.128, 18.374], [-1.186, 9.384, 18.366], [-3.62, 7.652, 18.359], [-3.018, 11.696, 18.346], [-5.449, 9.95, 18.365], [-4.85, 14.01, 18.372], [-7.261, 12.264, 18.379], [2.442, 4.744, 18.364], [2.455, 4.739, 20.523], [3.042, 8.797, 20.522], [0.602, 7.067, 20.521], [1.23, 11.132, 20.525], [-1.196, 9.364, 20.52], [-3.604, 7.642, 20.524], [-3.021, 11.695, 20.541], [-5.466, 9.957, 20.525], [-4.844, 14.026, 20.523], [-7.272, 12.261, 20.526], [3.354, 10.826, 20.5], [0.927, 9.094, 20.503], [-1.5, 7.352, 20.475], [-0.895, 11.404, 20.504], [-3.325, 9.67, 20.506], [-2.711, 13.722, 20.508], [-5.143, 11.987, 20.504], [-7.568, 10.244, 20.478], [-6.965, 14.298, 20.505], [2.737, 6.771, 20.497], [3.351, 10.829, 22.643], [0.925, 9.09, 22.643], [-1.501, 7.352, 22.643], [-0.894, 11.408, 22.643], [-3.32, 9.67, 22.643], [-2.714, 13.726, 22.643], [-5.14, 11.988, 22.643], [-7.566, 10.249, 22.643], [-6.959, 14.305, 22.643], [2.744, 6.773, 22.643], [3.047, 8.801, 22.643], [0.622, 7.063, 22.643], [1.228, 11.118, 22.643], [-1.198, 9.38, 22.643], [-3.624, 7.642, 22.643], [-3.017, 11.698, 22.643], [-5.443, 9.96, 22.643], [-4.836, 14.016, 22.643], [-7.262, 12.277, 22.643], [2.441, 4.745, 22.643], [2.441, 4.745, 24.755], [3.047, 8.801, 24.755], [0.622, 7.063, 24.755], [1.228, 11.118, 24.755], [-1.198, 9.38, 24.755], [-3.624, 7.642, 24.755], [-3.017, 11.698, 24.755], [-5.443, 9.96, 24.755], [-4.836, 14.016, 24.755], [-7.262, 12.277, 24.755], [3.351, 10.829, 24.755], [0.925, 9.09, 24.755], [-1.501, 7.352, 24.755], [-0.894, 11.408, 24.755], [-3.32, 9.67, 24.755], [-2.714, 13.726, 24.755], [-5.14, 11.988, 24.755], [-7.566, 10.249, 24.755], [-6.959, 14.305, 24.755], [2.744, 6.773, 24.755]]}, "structure_relaxed_by_DFT": {"cell_angstrom": [[3.032, 5.794, 0.0], [-12.129, 5.794, 0.0], [0.0, 0.0, 30.255]], "elements": ["O", "O", "O", "O", "O", "O", "O", "O", "O", "O", "Ga", "Ga", "Ga", "Ga", "Ga", "Ga", "Ga", "Ga", "Ga", "Ga", "O", "O", "O", "O", "O", "O", "O", "O", "O", "O", "Ga", "Ga", "Ga", "Ga", "Ga", "Ga", "Ga", "Ga", "Ga", "Ga", "O", "O", "O", "O", "O", "O", "O", "O", "O", "O", "O", "O", "O", "O", "O", "O", "O", "O", "O", "O", "Ga", "Ga", "Ga", "Ga", "Ga", "Ga", "Ga", "Ga", "Ga", "Ga", "O", "O", "O", "O", "O", "O", "O", "O", "O", "O", "Ga", "Ga", "Ga", "Ga", "Ga", "Ga", "Ga", "Ga", "Ga", "Ga", "O", "O", "O", "O", "O", "O", "O", "O", "O", "O", "Ti", "Ti", "Ti", "Ti", "Ti", "Ti", "Ti", "Ti", "Ti", "Ti", "N", "N", "N", "N", "N", "N", "N", "N", "N", "N", "Ti", "Ti", "Ti", "Ti", "Ti", "Ti", "Ti", "Ti", "Ti", "Ti", "N", "N", "N", "N", "N", "N", "N", "N", "N", "N", "Ti", "Ti", "Ti", "Ti", "Ti", "Ti", "Ti", "Ti", "Ti", "Ti", "N", "N", "N", "N", "N", "N", "N", "N", "N", "N", "Ti", "Ti", "Ti", "Ti", "Ti", "Ti", "Ti", "Ti", "Ti", "Ti", "N", "N", "N", "N", "N", "N", "N", "N", "N", "N"], "positions_angstrom": [[-9.098, 11.416, 5.5], [-9.098, 5.622, 5.5], [-6.066, 5.622, 5.5], [-0.001, 5.622, 5.5], [-3.034, 5.622, 5.5], [-9.095, 8.907, 5.521], [-6.063, 8.907, 5.521], [-6.063, 3.113, 5.521], [0.002, 3.113, 5.521], [-3.031, 3.113, 5.521], [-7.582, 10.165, 5.765], [-7.582, 4.37, 5.765], [-4.549, 4.37, 5.765], [1.515, 4.37, 5.765], [-1.517, 4.37, 5.765], [-9.096, 7.26, 6.404], [-6.063, 7.26, 6.404], [-3.031, 7.26, 6.404], [0.001, 1.465, 6.404], [-3.031, 1.465, 6.404], [-7.58, 7.25, 7.475], [-4.548, 7.25, 7.475], [-1.515, 7.25, 7.475], [-10.612, 7.25, 7.475], [-1.515, 1.456, 7.475], [-7.58, 10.197, 7.658], [-7.58, 4.403, 7.658], [-4.548, 4.403, 7.658], [1.517, 4.403, 7.658], [-1.515, 4.403, 7.658], [-9.096, 10.16, 8.669], [-9.096, 4.366, 8.669], [-6.064, 4.366, 8.669], [0.001, 4.366, 8.669], [-3.032, 4.366, 8.669], [-7.581, 7.35, 9.451], [-4.548, 7.35, 9.451], [-1.516, 7.35, 9.451], [-10.613, 7.35, 9.451], [-1.516, 1.556, 9.451], [-9.097, 8.558, 9.529], [-6.064, 8.558, 9.529], [-3.032, 8.558, 9.529], [0.0, 2.764, 9.529], [-3.032, 2.764, 9.529], [-9.097, 5.952, 9.618], [-6.064, 5.952, 9.618], [-3.032, 5.952, 9.618], [0.0, 0.158, 9.618], [0.0, 5.952, 9.618], [-7.588, 7.126, 11.451], [-4.547, 7.126, 11.452], [-1.514, 7.123, 11.447], [-10.612, 7.133, 11.459], [-1.516, 1.329, 11.464], [-7.585, 10.335, 11.502], [-7.584, 4.538, 11.528], [-4.538, 4.54, 11.536], [1.512, 4.549, 11.555], [-1.519, 4.533, 11.537], [-9.094, 11.541, 11.642], [-9.105, 5.742, 11.638], [-6.064, 5.738, 11.616], [-0.008, 5.744, 11.649], [-3.024, 5.746, 11.645], [-7.585, 8.733, 12.37], [-4.551, 8.726, 12.392], [-4.543, 2.928, 12.386], [1.513, 2.935, 12.41], [-1.514, 2.929, 12.407], [-9.084, 8.729, 13.429], [-6.078, 8.739, 13.417], [-3.026, 8.658, 13.416], [-0.002, 2.906, 13.439], [-3.038, 2.871, 13.435], [-9.123, 5.833, 13.596], [-6.068, 5.856, 13.541], [-3.007, 5.852, 13.607], [0.03, 0.032, 13.603], [-0.037, 5.855, 13.615], [-7.573, 5.839, 14.605], [-4.564, 5.823, 14.604], [-1.527, 5.804, 14.721], [-10.607, 5.86, 14.702], [1.517, 5.831, 14.619], [-9.082, 8.75, 15.322], [-6.06, 8.749, 15.309], [-6.078, 2.901, 15.31], [0.001, 2.932, 15.356], [-3.046, 2.899, 15.328], [-7.574, 10.055, 15.738], [-7.541, 4.203, 15.516], [-4.56, 4.174, 15.467], [1.481, 4.218, 15.542], [-1.543, 4.152, 15.606], [-7.583, 7.469, 15.51], [-4.589, 7.448, 15.54], [-1.52, 7.405, 15.763], [-10.594, 7.504, 15.589], [-1.471, 1.641, 15.558], [3.376, 10.83, 18.307], [0.962, 9.114, 18.302], [-1.496, 7.357, 18.204], [-0.904, 11.406, 18.316], [-3.343, 9.693, 18.317], [-2.685, 13.7, 18.322], [-5.128, 11.993, 18.309], [-7.566, 10.235, 18.205], [-6.997, 14.284, 18.314], [2.719, 6.765, 18.301], [3.048, 8.797, 18.129], [0.618, 7.059, 18.228], [1.227, 11.132, 18.24], [-1.185, 9.386, 18.233], [-3.613, 7.649, 18.219], [-3.015, 11.697, 18.2], [-5.45, 9.952, 18.221], [-4.847, 14.008, 18.239], [-7.258, 12.26, 18.243], [2.444, 4.744, 18.223], [2.457, 4.741, 20.34], [3.047, 8.799, 20.338], [0.606, 7.065, 20.338], [1.228, 11.13, 20.347], [-1.18, 9.373, 20.332], [-3.599, 7.642, 20.341], [-3.016, 11.697, 20.363], [-5.464, 9.958, 20.339], [-4.85, 14.02, 20.335], [-7.259, 12.262, 20.347], [3.355, 10.828, 20.331], [0.93, 9.093, 20.333], [-1.496, 7.356, 20.309], [-0.894, 11.408, 20.337], [-3.321, 9.67, 20.336], [-2.71, 13.725, 20.338], [-5.138, 11.986, 20.334], [-7.569, 10.244, 20.307], [-6.963, 14.3, 20.337], [2.741, 6.771, 20.328], [3.351, 10.828, 22.473], [0.925, 9.09, 22.473], [-1.501, 7.351, 22.473], [-0.894, 11.407, 22.473], [-3.32, 9.669, 22.473], [-2.714, 13.725, 22.473], [-5.139, 11.987, 22.473], [-7.565, 10.248, 22.473], [-6.959, 14.304, 22.473], [2.745, 6.772, 22.473], [3.048, 8.8, 22.473], [0.622, 7.062, 22.473], [1.228, 11.118, 22.473], [-1.197, 9.379, 22.473], [-3.623, 7.641, 22.473], [-3.017, 11.697, 22.473], [-5.442, 9.959, 22.473], [-4.836, 14.015, 22.473], [-7.262, 12.276, 22.473], [2.441, 4.744, 22.473], [2.441, 4.744, 24.586], [3.048, 8.8, 24.586], [0.622, 7.062, 24.586], [1.228, 11.118, 24.586], [-1.197, 9.379, 24.586], [-3.623, 7.641, 24.586], [-3.017, 11.697, 24.586], [-5.442, 9.959, 24.586], [-4.836, 14.015, 24.586], [-7.262, 12.276, 24.586], [3.351, 10.828, 24.586], [0.925, 9.09, 24.586], [-1.501, 7.351, 24.586], [-0.894, 11.407, 24.586], [-3.32, 9.669, 24.586], [-2.714, 13.725, 24.586], [-5.139, 11.987, 24.586], [-7.565, 10.248, 24.586], [-6.959, 14.304, 24.586], [2.745, 6.772, 24.586]]}, "notes_on_the_results": {"known_limit": "The size of a negative barrier is unsure. Such a value says only that this method finds no barrier, with r²SCAN+rVV10's Fermi level above even HSE06's bulk conduction edge. Electrons can then enter the ceramic and bend its bands over 1 to 3 nm, so the value depends on the depth at which it's read, which here is the middle of a thin slab. On TiO₂ and titanates, and less so on NaTaO₃ and WO₃, a negative value may come more from the line-up than from bending, as it depends on which atoms place the edge. Which atoms place the edge correctly wasn't established.", "warnings": ["The ceramic's top, from which the height is taken, is at its highest O, and 0.22 Å above the bare face's. Of the atoms in its outer 1 Å, 2 of 10 O have risen by 0.21 to 0.22 Å. The rest have kept their heights within 0.1 Å.", "By PET-MAD's energies of known phases, these two would react, by 0.08 eV an atom. This is their contact before any new phase has grown."]}, "run_times": ["search of a film's placings with PET-MAD (180 atoms): 96 s on 16 vCPUs (AMD EPYC).", "r²SCAN+rVV10 relaxation of a slab, 5 runs (80 to 180 atoms): 62 to 477 s each on 16 vCPUs (AMD EPYC, Intel Xeon).", "r²SCAN+rVV10 levels of a slab (180 atoms): 158 s on 16 vCPUs (Intel Xeon)."]}